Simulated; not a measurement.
{"formula": "NaAgPbBr4", "space_group": "Imma", "property": "relaxed structure and formation energy", "method": {"name": "r²SCAN+rVV10", "program": "dft"}, "notes": ["A learned potential took the relaxation's first steps, and DFT finished it. No distortion of lower symmetry was looked for, except any that an order of spins or orbitals brings, so the crystal may be unstable against one.", "The values with spin–orbit coupling rest on a further run, with no atom moved. All the others leave it out. In our tests on four compounds of Pb, formation energies lay 0.12 eV per atom below measured enthalpies on average without the coupling, and 0.03 below with it.", "The hull is built from a list of measured and predicted phases of these elements, in the same method. Most of those were relaxed by a learned potential and then loosely by DFT, which in a few left the potential's cell as it was.", "In our tests the cohesive energies of 22 transition metals missed by 0.4 eV per atom on average, and a compound carries its elements' errors in proportion.", "Without spin–orbit coupling, which lowers free atoms of Tl, Pb, Bi and Po, the cohesive energy is too high.", "A label such as Br1 counts that element's sites, in the structure's order.", "The formation energy is relative to bcc Na, fcc Ag, fcc Pb and solid Br₂.", "Our list of phases has no other structure of this formula, so none was compared.", "r²SCAN+rVV10 puts Cu's and Ag's filled d levels too high, so such a compound's gap is typically 1 to 2 eV too narrow, and can close.", "With spin–orbit coupling a gap in r²SCAN+rVV10 is usually too narrow, so it needn't be nearer the real one than the gap without."], "values": {"formation_energy_eV_per_atom": -1.049, "energy_above_hull_meV_per_atom": 42, "cohesive_energy_eV_per_atom": 2.95, "band_gap_eV": 3.07, "gap_is_direct": false, "least_direct_gap_eV": 3.23, "density_g_per_cm3": 4.99, "volume_Å3_per_atom": 31.25, "magnetic_order": "none", "formation_energy_with_spin_orbit_eV_per_atom": -1.006, "band_gap_with_spin_orbit_eV": 2.64, "least_direct_gap_with_spin_orbit_eV": 2.8, "dimensions_of_bonding": 3, "is_polar": false, "nearest_neighbours_Å": {"Ag–Br": 2.63, "Na–Br": 2.91, "Pb–Br": 3.0}, "neighbours": {"Na": "6 Br (4 at 2.91 and 2 at 2.97 Å) [NaBr₆ octahedron]", "Ag": "4 Br (2 at 2.63 and 2 at 2.77 Å) [AgBr₄ tetrahedron, angles 99 to 130°]", "Pb": "6 Br (2 at 3.00 and 4 at 3.04 Å) [PbBr₆ octahedron]", "Br1": "1 Ag at 2.63 Å, 2 Na at 2.91 Å and 1 Pb at 3.00 Å", "Br2": "1 Ag at 2.77 Å, 1 Na at 2.97 Å and 2 Pb at 3.04 Å"}, "lowest_mixture_of_other_formulas": [{"formula": "PbBr2", "space_group": "Pnma", "share_of_atoms": 0.429, "formation_energy_eV_per_atom": -1.055, "structure_is_from": "the Materials Project"}, {"formula": "AgBr", "space_group": "Fm-3m", "share_of_atoms": 0.286, "formation_energy_eV_per_atom": -0.436, "structure_is_from": "the Materials Project"}, {"formula": "NaBr", "space_group": "Fm-3m", "share_of_atoms": 0.286, "formation_energy_eV_per_atom": -1.8, "structure_is_from": "the Materials Project"}], "energy_above_that_mixture_meV_per_atom": 42}, "structure": {"cell": {"a": 8.383, "b": 8.813, "c": 11.844}, "sites": [["Na", "4c", 0.25, 0.25, 0.25], ["Ag", "4e", 0, 0.25, 0.6526], ["Pb", "4a", 0, 0, 0], ["Br", "8h", 0, 0.0207, 0.2532], ["Br", "8i", 0.2496, 0.25, -0.0004]], "relaxed_in": "r²SCAN+rVV10", "before_relaxation": {"source": "a calculated one from the Alexandria database", "space_group": "Imma", "cell": {"a": 8.603, "b": 8.825, "c": 12.277}, "sites": [["Na", "4c", 0.25, 0.25, 0.25], ["Ag", "4e", 0, 0.25, 0.6442], ["Pb", "4a", 0, 0, 0], ["Br", "8h", 0, 0.0154, 0.2471], ["Br", "8i", 0.2492, 0.25, 0.0023]]}}, "notes_on_the_results": {"notes": ["Through its 6 Br, Na shares edges with 2 Na and 4 Pb, and corners with 6 Ag. Through its 4 Br, Ag shares corners with 6 Na and 6 Pb. Through its 6 Br, Pb shares edges with 4 Na and 2 Pb, and corners with 6 Ag.", "No moments survive from a start with parallel spins.", "The band gap is indirect, from a point near k = (0, 0.2, 1) to Γ. The least direct gap lies at the zone-boundary point k = (0.5, 0, 0.5). Here k is in the reciprocal axes of the conventional cell."], "on_the_method": {"known_error": "On compounds with a large volume per atom in our tests, it missed measured formation enthalpies by 0.06 eV per atom and volumes by 1.7% on average. Its competing phases and elements may have used any of our builds. Put on one zero, their energies agreed within 0.13 meV per atom in nine of ten, but about one magnetic run in fifty ended in another state."}}, "run_times": {"relaxation_and_ground_state": ["The learned potential PET-MAD, first guess at the structure, which DFT may not use (14 atoms): 12 s on 4 vCPUs (AMD EPYC).", "r²SCAN+rVV10 single point, 2 runs (14 atoms): 9 s (16 k-points) and 18 s (3×3×3 k-mesh, spin-polarised) on 4 vCPUs (Intel Xeon).", "r²SCAN+rVV10 single point (14 atoms, 108 k-points): 6 s on 16 vCPUs (Intel Xeon).", "r²SCAN+rVV10 relaxation (14 atoms, 3×3×3 k-mesh, 5 steps): 12 s on 16 vCPUs (Intel Xeon).", "r²SCAN+rVV10 single point with band energies, 2 runs (14 atoms, 3×3×3 k-mesh): 6 s (bands at 28 k-points) and 8 s (bands at 55 k-points) on 16 vCPUs.", "r²SCAN+rVV10+SOC single point with band energies, 2 runs (14 atoms, 16 k-points): 8 s (with a search for the band edges over many further k-points) and 19 s (bands at 11 k-points) on 16 vCPUs (Intel Xeon).", "Together these used 18 vCPU-minutes."]}}